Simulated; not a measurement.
{"formula": "Ni2GaSbO6", "space_group": "R3", "property": "band gap and magnetic moments under pressure", "method": {"name": "r²SCAN+U (U = 2.4 eV on Ni), from cells of slightly less and more volume with the shape and atoms relaxed, at 0 K", "program": "dft", "known_error": "In our tests of r²SCAN on nine mostly stiff crystals without moments, the gap's dE/d ln V was on average 1.0 eV from the measured one and its dE/dP 7 meV per GPa, though a soft crystal's error per GPa can be many times that, and those tests say nothing of a magnet's slopes."}, "notes": ["The slopes leave out spin–orbit coupling, which can change them.", "The remaining notes are on the crystal's structure and ground state.", "In our tests on oxides of divalent Mn or Ni, the gap in r²SCAN with a U was mostly too narrow, by up to 1.8 eV.", "r²SCAN+U can choose the wrong magnetic order, or give one to a crystal that really has none."], "values": {"gap_slope_with_pressure_meV_per_GPa": 27.5, "gap_slope_with_log_volume_eV": -5.57, "least_direct_gap_slope_with_log_volume_eV": -5.66, "log_moment_slope_with_log_volume": 0.07, "hydrostatic_bulk_modulus_GPa": 202}, "structure": {"cell": {"a": 5.109, "c": 13.673}, "sites": [["Ni", "3a", 0, 0, 0], ["Ni", "3a", 0, 0, 0.4968], ["Ga", "3a", 0, 0, 0.2068], ["Sb", "3a", 0, 0, 0.7008], ["O", "9b", 0.0399, 0.6829, 0.2695], ["O", "9b", 0.0403, 0.3559, 0.7695]], "relaxed_in": "r²SCAN+U (U = 2.4 eV on Ni)", "starting_structure": "a calculated one from the Alexandria database"}, "ground_state": {"method": "r²SCAN+U", "program": "dft", "energy_above_hull_meV_per_atom": 34, "band_gap_eV": 2.21, "band_gap_with_spin_orbit_eV": 2.21, "magnetic_order": "ferrimagnetic"}, "notes_on_the_results": {"notes": ["With 2% less and more volume (steps of 0.02 in ln V), and the shape and atoms relaxed, in the same magnetic order, the pressure changes by +4.24 and −3.85 GPa, which is a bulk modulus of 202 GPa. Each 1% of volume changes a by 0.30% and c by 0.39%.", "The r²SCAN+U gap changes by +112 meV when squeezed and by −111 meV when stretched, so dE/d ln V is −5.57 eV and dE/dP is 27.5 meV per GPa.", "The least direct gap changes by +114 meV when squeezed and by −113 meV when stretched, so its dE/d ln V is −5.66 eV and its dE/dP is 28.0 meV per GPa.", "The integral of the spin density's size, which is 0.39 μB per atom, changes by −0.14% when squeezed and by +0.13% when stretched, so d ln m/d ln V is 0.07.", "The remaining notes are on the crystal's structure and ground state.", "Its opposed Ni moments are equal, as in an antiferromagnet, and it counts as ferrimagnetic only because no symmetry relates their sites."]}, "run_times": {"this_property": ["r²SCAN+U relaxation in a fixed cell, 5 runs (10 atoms, 432 k-points, spin-polarised): from 15 s (1 step) to 33 s (5 steps) on 16 vCPUs (AMD EPYC), summing to 2.1 min.", "r²SCAN+U single point with band energies, 3 runs (10 atoms, 432 k-points, bands at 43 k-points, spin-polarised): 8 to 14 s each on 16 vCPUs (AMD EPYC), summing to 34 s.", "Together these used 43 vCPU-minutes."]}}